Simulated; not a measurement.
{"molecule": "WF4(OH)", "what": "The cross section and rate for the ionisation of tetrafluoro(hydroxo)tungsten by electrons, with its polarisability, in the gas", "formula": "HF4OW", "ligands": {"OH": "hydroxo"}, "about": "Each species is calculated as one molecule in vacuum, in its lowest form found. Molecules are chosen to fill series, and some have never been made.", "series": ["The ions of MF4(OH), in the gas", "The ions of WF4X, in the gas", "The ions of WFₙ(OH), in the gas"], "method": {"structure": "The lowest form found of the neutral, a doublet, from starts that the learned potential OrbMol-v2 proposed. It was relaxed in ωB97X-D3(BJ), in PySCF.", "cross_section": "The binary-encounter-Bethe (BEB) model of Kim and Rudd (Phys. Rev. A 50, 3954), a formula with no fitted constant, on the binding and kinetic energies of Hartree–Fock orbitals from PySCF 2.15.1. Those are in def2-TZVP. The level with the largest share (99%) of the orbital that ωB97X-D3(BJ)'s ion lacks is moved to ωB97M-V's vertical ionisation energy, as is any that lies above that, and the others keep Hartree–Fock's energies, which are often too deep. The rates depend strongly on those levels, so they're rougher than the peak. It's the total over all the ions that a collision gives, but leaves out excitation followed by autoionisation. Orbitals of like energies are listed together. Atoms beyond Ne have that basis uncontracted, and SBKJC core potentials, after Huo and Kim (Chem. Phys. Lett. 319, 576). Ionisation from those cores is left out.", "on_G₀W₀'s_levels": "The same sum, on ωB97X-D3(BJ)'s orbitals in that basis, with their binding energies from PySCF's G₀W₀ (density-fitted, by analytic continuation), and with no level moved. Each estimates a band of the photoelectron spectrum, without spin–orbit coupling, though beyond about 20 eV a real band often breaks up into satellites. Levels that DFT puts deeper than 40 eV only keep DFT's energies, and are marked so. A level's make-up is Löwdin's, in the free atoms' orbitals. Each spin has levels of its own, which only roughly stand for the ion's multiplets.", "dipole_and_polarisability": "ωB97M-V without its VV10 term, in PySCF, with all electrons in x2c-TZVPPall and diffuse functions. The polarisability is the electronic part alone, from the dipole in small static fields."}, "checks_against_measurements": ["On 1 measured peak cross section of a transition metal's compound, BEB on Hartree–Fock's levels is off by 0.30 Å² (2.0%), but that is too few to judge. BEB on G₀W₀'s levels is off by 9.7%.", "The rates, and the cross sections away from the peak, aren't checked.", "On 23 measured first photoelectron bands of transition metals' compounds (mostly closed shells), G₀W₀ is off by a mean of 0.25 eV (2.6%) and at most 0.7 eV, which passes the limit of 5% that was set beforehand. Their deeper levels aren't checked.", "On 16 measured polarisabilities (of hydrides, halides, three metallocenes and OsO4), ωB97M-V is off by a mean of 0.31 Å³ (3.6%), which passes the limit of 6% that was set beforehand, as do its trends. It had no case like this one, so this counts as unchecked."], "vertical_ionisation_energy_eV": {"ωB97M-V": 9.39, "PBE0-D3(BJ)": 9.23, "r²SCAN-D4": 8.85, "B2GP-PLYP-D3(BJ)": 9.1, "CCSD(T)": 9.22}, "Hartree–Fock_orbitals_[binding_eV,kinetic_eV,electrons]": [[12.1, 69.9, 1, "moved to the ionisation energy"], [15.8, 61.6, 2], [16.1, 71.8, 1], [16.4, 70.9, 1], [17.4, 84.7, 7], [18.0, 74.2, 1], [18.3, 81.4, 2], [19.0, 82.3, 4], [19.6, 74.5, 2], [20.1, 75.9, 4], [20.4, 73.7, 2], [20.7, 57.1, 1], [21.2, 75.8, 2], [21.3, 60.7, 1], [37.6, 75.1, 2], [41.9, 108.1, 2], [43.2, 105.8, 4], [44.3, 104.8, 2], [57.9, 50.5, 2], [60.0, 50.3, 4], [99.6, 36.9, 2], [561.6, 794.5, 2], [716.1, 1013.4, 8]], "BEB_cross_section_Å²": {"10 eV": 0.0268, "12 eV": 0.12, "15 eV": 0.248, "20 eV": 0.895, "30 eV": 3.56, "50 eV": 6.58, "70 eV": 7.95, "100 eV": 8.68, "200 eV": 8.12, "500 eV": 5.44, "1000 eV": 3.48}, "its_peak": {"eV": 118, "Å²": 8.76}, "BEB_rate_coefficient_for_Maxwellian_electrons_m³_per_s": {"kT = 2 eV": {"value": 5.9e-17, "with_the_methods'_highest_and_lowest_ionisation_energies": [5.9e-17, 8e-17]}, "kT = 3 eV": {"value": 5.1e-16, "with_the_methods'_highest_and_lowest_ionisation_energies": [5.1e-16, 6.1e-16]}, "kT = 5 eV": {"value": 4.5e-15, "with_the_methods'_highest_and_lowest_ionisation_energies": [4.5e-15, 4.8e-15]}, "kT = 10 eV": {"value": 3.4e-14, "with_the_methods'_highest_and_lowest_ionisation_energies": [3.4e-14, 3.5e-14]}}, "on_G₀W₀'s_levels": {"G₀W₀_levels_[binding_eV,kinetic_eV,electrons,make-up]": [[9.1, 69.4, 1, "64% W 5d, 23% F 2p"], [14.0, 67.7, 2, "73% O 2p, 23% F 2p"], [14.0, 77.0, 1, "50% O 2p, 45% F 2p"], [14.3, 76.5, 1, "54% O 2p, 40% F 2p"], [14.8, 87.5, 3, "97% F 2p"], [15.0, 80.6, 2, "90% F 2p"], [15.1, 90.2, 2, "98% F 2p"], [15.4, 84.5, 1, "96% F 2p"], [15.8, 77.1, 2, "71% F 2p, 22% O 2p"], [16.5, 83.5, 4, "94% F 2p"], [16.9, 71.7, 2, "71% F 2p"], [17.4, 75.2, 3, "79% F 2p"], [17.7, 73.1, 3, "74% F 2p, 21% W 5d"], [18.5, 79.2, 2, "78% F 2p"], [18.8, 55.1, 2, "60% O 2p"], [32.4, 75.9, 2, "74% O 2s"], [36.1, 107.9, 3, "93% F 2s"], [37.0, 108.0, 3, "90% F 2s"], [37.9, 105.8, 2, "87% F 2s"], [52.2, 50.1, 2, "96% W 5p", "DFT's"], [53.3, 50.0, 4, "96% W 5p", "DFT's"], [88.6, 37.3, 2, "98% W 5s", "DFT's"], [524.9, 793.9, 2, "100% O 1s", "DFT's"], [674.4, 1012.9, 8, "100% F 1s", "DFT's"]], "BEB_cross_section_Å²": {"10 eV": 0.0434, "12 eV": 0.144, "15 eV": 0.353, "20 eV": 1.96, "30 eV": 5.26, "50 eV": 8.71, "70 eV": 10.2, "100 eV": 10.8, "200 eV": 9.86, "500 eV": 6.47, "1000 eV": 4.11}, "its_peak": {"eV": 109, "Å²": 10.9}, "BEB_rate_coefficient_for_Maxwellian_electrons_m³_per_s": {"kT = 2 eV": 9.1e-17, "kT = 3 eV": 8.7e-16, "kT = 5 eV": 7.4e-15, "kT = 10 eV": 5.1e-14}, "agreement": "Its first level, at 9.09 eV, is 2% below ωB97M-V's vertical ionisation energy without its spin–orbit shift. Its peak is 24% above that on Hartree–Fock's levels, and its rate at kT = 3 eV is 70% above theirs."}, "in_ωB97M-V": {"dipole_moment_D": 1.31, "mean_polarisability_Å³": 6.86}, "atoms_in_ωB97X-D3(BJ)_Å": "W 0.000 0.000 0.000; F -1.371 1.022 -0.795; F -1.260 -0.986 0.892; F 0.928 1.538 0.362; F 1.385 -1.029 0.810; O 0.524 -0.796 -1.594; H 1.255 -1.426 -1.503", "run_times": ["ωB97X-D3(BJ) relaxations of a neutral species, with its vibrations, and its single points in four functionals and with spin–orbit coupling, and its ions at that structure, its Hartree–Fock orbitals and its dipole in small fields, in PySCF (7 atoms): 922 s on 8 vCPUs (AMD EPYC).", "ωB97X-D3(BJ) single points of a neutral and its cation, with the neutral's Hartree–Fock orbitals and G0W0 levels, in PySCF (7 atoms): 50 s on 4 vCPUs (AMD EPYC)."]}